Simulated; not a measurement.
{"formula": "Fe2Ni8Cu", "space_group": "C2/m", "property": "magnetic ground state among collinear orders", "method": {"name": "r²SCAN", "program": "dft", "known_error": "On metals of V to Ni other than oxides and halides in our tests, it told rightly whether a magnet has a net moment or is an antiferromagnet in 82 of 96, made strong magnets' net moments 14% too large on average, and gave moments to 13 of 22 that have no magnetic order. Its competing phases and elements may have used any of our builds. Put on one zero, their energies agreed within 0.13 meV per atom in nine of ten, but about one magnetic run in fifty ended in another state."}, "notes": ["The moments are spins alone, and a site's is that within a sphere whose radius is about 0.4 of its atom's shortest bond.", "A label such as Ni1 counts that element's sites, in the structure's order.", "Moments that are too large can reverse the polarisation's sign, as they do in iron.", "r²SCAN puts the magnetic metals Cr, Fe and Co too low in energy beside many of their compounds, so one that has been made can seem unstable, most of all where that element is among its competing phases.", "In our tests r²SCAN made most magnetic metals' net moments too large, a few by over half. A weak moment can be several times too large, and even a large one may not be real."], "caution": "Some of these results are doubtful; see the notes after them.", "values": {"magnetic_order": "ferromagnetic", "kind_of_order_is_decided_in_this_method": true, "net_moment_μB_per_formula_unit": 11.29, "magnetisation_T": 1.11, "site_moments_μB": {"Fe": 3.1, "Ni1": 0.73, "Ni2": 0.71, "Ni3": 0.74, "Ni4": 0.69, "Cu": 0.06}, "spin_polarisation_at_fermi_level_percent": -66, "list_of_orders": [{"order": "parallel spins", "energy_meV_per_magnetic_atom": 0}, {"order": "spins opposed in none of the Fe–Fe pairs at 3.53 Å, all at 3.60 Å and none at 4.25 Å", "energy_meV_per_magnetic_atom": 36}, {"order": "spins opposed in none of the Fe–Fe pairs at 3.53 Å, half at 3.60 Å and 1/4 at 4.25 Å", "energy_meV_per_magnetic_atom": 36}, {"order": "spins opposed in none of the Fe–Fe pairs at 3.53 Å, all at 3.60 Å and half at 4.25 Å", "energy_meV_per_magnetic_atom": 49}, {"order": "spins opposed in all of the Fe–Fe pairs at 3.53 Å, none at 3.60 Å and half at 4.25 Å", "energy_meV_per_magnetic_atom": 82}]}, "structure": {"cell": {"a": 12.669, "b": 3.53, "c": 5.504, "beta": 104.67}, "sites": [["Fe", "4i", 0.3609, 0, 0.8145], ["Ni", "4i", 0.0895, 0, 0.4558], ["Ni", "4i", 0.1818, 0, 0.9046], ["Ni", "4i", 0.2715, 0, 0.3635], ["Ni", "4i", 0.4537, 0, 0.2715], ["Cu", "2a", 0, 0, 0]], "relaxed_in": "r²SCAN", "starting_structure": "a calculated one from the Alexandria database"}, "ground_state": {"method": "r²SCAN", "program": "dft", "energy_above_hull_meV_per_atom": 55}, "notes_on_the_results": {"notes": ["By their coarse meshes of k-points, the list's energies can be several meV off.", "The polarisation is averaged over about 0.1 eV, and is negative since it favours the minority spin.", "This is the lowest state found from 15 collinear starts. The list's distances and energies, per Fe or Ni atom, are from rougher runs with fewer k-points, on the structure relaxed from parallel spins. With the two compared states relaxed and with the full k-points, the best other state lies 35 meV per Fe or Ni atom higher. The list leaves out further states, from +54 up."]}}